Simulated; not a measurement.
{"material": "amorphous Sm₀.₉Al₀.₁O₁.₅ on GaN", "family": "amorphous insulators on GaN and silicon carbide", "design": {"channel": "GaN", "host": "Sm", "guest": "Al", "share": 0.1, "nitrogen": 0}, "what": "one periodic stack of amorphous Sm₀.₉Al₀.₁O₁.₅ and GaN(0001), with two interfaces", "formula": "Al4Ga120Sm36H18N120O69", "method": "Quenched from the melt with the learned potential PET-MAD, and partly relaxed in r²SCAN (our DFT code) with the channel's inner planes held. The barriers use this stack's line-up, HSE06 edges for the channel, and dielectric-dependent PBE0 edges for the vibrating glass. The channel is two mirrored halves, whose backs are capped with hydrogen and face each other across a gap.", "check_against_measurements": {"summary": "Barriers for holes were compared with 18 photoemission values from three groups, mostly of simple oxides on GaN. A change of insulator within one group's values was 0.63 eV off, against 1.03 eV for predicting no change, but among the metal oxides alone it was hardly better than predicting no change. Barriers for electrons failed the same check (1.6 eV off, no better than no change), and oxynitrides, the interface's own dipole and the other properties are unchecked.", "properties": {"barrier for holes": {"bar": "missed, with an error in a change of 0.63 eV, where 0.5 was allowed and predicting no change gives 1.03", "least_change_taken_as_resolved": "0.65 eV"}}, "failed": {"barrier for electrons": "an error in a change of 1.63 eV, against a bar of 0.50 and 1.60 for predicting no change"}}, "known_limit": "Against 12 measured cases on GaN and SiC, ten of this method's conduction edges were within about 0.8 eV, as often high as low. MgO's was about 3 eV too low, and that of an oxide of Al and Ti 1.5 eV too high. So a change in the barrier for electrons between insulators was no better than predicting none. Where our DFT code holds a lanthanide's 4f shell in the core, it uses pslibrary's PAW files with an added f projector. That projector was set by agreement with VASP, so a repeat in VASP isn't wholly independent.", "caveats": ["The learned potential treated Sm as Y. DFT has Sm with its 4f shell in the core, so the edges leave out any 4f levels.", "By our own rule, a cell is partly crystallised if its cations' strongest Bragg peak is over half a perfect crystal's. Glassy ones have 0.15 to 0.4 of it, and some lie between.", "The hybrid's gaps of these glasses can miss those of real films by about 2 eV either way. Silica's is 9.9 eV against a measured 8.9 (Afanas'ev and Stesmans, 2000), and MgO's barriers on GaN are 2.3 eV for holes and 0.1 for electrons, against a measured 1.2 and 2.8 (Supardan and colleagues, 2019)."], "quench_ps": 13.8, "partly_crystallised": false, "strongest_bragg_peak_of_the_cations": 0.428, "barriers_ev": {"electrons": 1.113, "holes": 1.07}, "r2scan_gap_at_one_k_point_ev": 2.032, "largest_force_left_ev_angstrom": 0.234, "structure_from_learned_potential": {"lattice_angstrom": [[9.567, 5.524, 0.0], [-9.567, 5.524, 0.0], [0.0, 0.0, 45.413]], "sites_fractional": [["Ga", 0.9974, 0.5013, 0.6204], ["Ga", 0.1683, 0.8354, 0.6186], ["Ga", 0.9941, 0.0069, 0.6181], ["Ga", 0.1684, 0.3329, 0.6172], ["Ga", 0.3332, 0.6653, 0.6174], ["Ga", 0.3317, 0.1617, 0.6179], ["Ga", 0.503, 0.4969, 0.6185], ["Ga", 0.6656, 0.8312, 0.6162], ["Ga", 0.5006, 0.9965, 0.6182], ["Ga", 0.6682, 0.3349, 0.6192], ["Ga", 0.8418, 0.6786, 0.6174], ["Ga", 0.8352, 0.1741, 0.6171], ["N", 0.1651, 0.6661, 0.6048], ["N", 0.3352, 0.9982, 0.6036], ["N", 0.1668, 0.1659, 0.6037], ["N", 0.3376, 0.5007, 0.6039], ["N", 0.4982, 0.8309, 0.6032], ["N", 0.4999, 0.3302, 0.6043], ["N", 0.6681, 0.665, 0.6035], ["N", 0.8285, 0.0029, 0.6029], ["N", 0.6645, 0.168, 0.604], ["N", 0.8334, 0.5035, 0.6049], ["N", 0.0062, 0.8439, 0.6035], ["N", 0.0035, 0.3387, 0.6038], ["Ga", 0.166, 0.6663, 0.5613], ["Ga", 0.3336, 0.9996, 0.5609], ["Ga", 0.1667, 0.1662, 0.5608], ["Ga", 0.3343, 0.5002, 0.5609], ["Ga", 0.4996, 0.8332, 0.5605], ["Ga", 0.5002, 0.3329, 0.5611], ["Ga", 0.6667, 0.6659, 0.5607], ["Ga", 0.833, 0.0006, 0.5604], ["Ga", 0.666, 0.1668, 0.561], ["Ga", 0.8335, 0.5002, 0.5614], ["Ga", 0.0013, 0.8352, 0.5608], ["Ga", 0.0007, 0.3346, 0.5609], ["N", 0.0, 0.5, 0.5465], ["N", 0.1667, 0.8333, 0.5465], ["N", 0.0, 0.0, 0.5465], ["N", 0.1667, 0.3333, 0.5465], ["N", 0.3333, 0.6667, 0.5465], ["N", 0.3333, 0.1667, 0.5465], ["N", 0.5, 0.5, 0.5465], ["N", 0.6667, 0.8333, 0.5465], ["N", 0.5, 0.0, 0.5465], ["N", 0.6667, 0.3333, 0.5465], ["N", 0.8333, 0.6667, 0.5465], ["N", 0.8333, 0.1667, 0.5465], ["Ga", 0.0, 0.5, 0.5035], ["Ga", 0.1667, 0.8333, 0.5035], ["Ga", 0.0, 0.0, 0.5035], ["Ga", 0.1667, 0.3333, 0.5035], ["Ga", 0.3333, 0.6667, 0.5035], ["Ga", 0.3333, 0.1667, 0.5035], ["Ga", 0.5, 0.5, 0.5035], ["Ga", 0.6667, 0.8333, 0.5035], ["Ga", 0.5, 0.0, 0.5035], ["Ga", 0.6667, 0.3333, 0.5035], ["Ga", 0.8333, 0.6667, 0.5035], ["Ga", 0.8333, 0.1667, 0.5035], ["N", 0.1667, 0.6667, 0.4894], ["N", 0.3333, 1.0, 0.4894], ["N", 0.1667, 0.1667, 0.4894], ["N", 0.3333, 0.5, 0.4894], ["N", 0.5, 0.8333, 0.4894], ["N", 0.5, 0.3333, 0.4894], ["N", 0.6667, 0.6667, 0.4894], ["N", 0.8333, 1.0, 0.4894], ["N", 0.6667, 0.1667, 0.4894], ["N", 0.8333, 0.5, 0.4894], ["N", 0.0, 0.8333, 0.4894], ["N", 1.0, 0.3333, 0.4894], ["Ga", 0.1667, 0.6667, 0.4463], ["Ga", 0.3333, 1.0, 0.4463], ["Ga", 0.1667, 0.1667, 0.4463], ["Ga", 0.3333, 0.5, 0.4463], ["Ga", 0.5, 0.8333, 0.4463], ["Ga", 0.5, 0.3333, 0.4463], ["Ga", 0.6667, 0.6667, 0.4463], ["Ga", 0.8333, 1.0, 0.4463], ["Ga", 0.6667, 0.1667, 0.4463], ["Ga", 0.8333, 0.5, 0.4463], ["Ga", 0.0, 0.8333, 0.4463], ["Ga", 1.0, 0.3333, 0.4463], ["N", 0.0, 0.5, 0.4322], ["N", 0.1667, 0.8333, 0.4322], ["N", 0.0, 0.0, 0.4322], ["N", 0.1667, 0.3333, 0.4322], ["N", 0.3333, 0.6667, 0.4322], ["N", 0.3333, 0.1667, 0.4322], ["N", 0.5, 0.5, 0.4322], ["N", 0.6667, 0.8333, 0.4322], ["N", 0.5, 0.0, 0.4322], ["N", 0.6667, 0.3333, 0.4322], ["N", 0.8333, 0.6667, 0.4322], ["N", 0.8333, 0.1667, 0.4322], ["Ga", 0.0, 0.5, 0.3891], ["Ga", 0.1667, 0.8333, 0.3891], ["Ga", 0.0, 0.0, 0.3891], ["Ga", 0.1667, 0.3333, 0.3891], ["Ga", 0.3333, 0.6667, 0.3891], ["Ga", 0.3333, 0.1667, 0.3891], ["Ga", 0.5, 0.5, 0.3891], ["Ga", 0.6667, 0.8333, 0.3891], ["Ga", 0.5, 0.0, 0.3891], ["Ga", 0.6667, 0.3333, 0.3891], ["Ga", 0.8333, 0.6667, 0.3891], ["Ga", 0.8333, 0.1667, 0.3891], ["N", 0.1667, 0.6667, 0.375], ["N", 0.3333, 1.0, 0.375], ["N", 0.1667, 0.1667, 0.375], ["N", 0.3333, 0.5, 0.375], ["N", 0.5, 0.8333, 0.375], ["N", 0.5, 0.3333, 0.375], ["N", 0.6667, 0.6667, 0.375], ["N", 0.8333, 1.0, 0.375], ["N", 0.6667, 0.1667, 0.375], ["N", 0.8333, 0.5, 0.375], ["N", 0.0, 0.8333, 0.375], ["N", 1.0, 0.3333, 0.375], ["H", 0.3333, 1.0, 0.3525], ["H", 0.1667, 0.1667, 0.3525], ["H", 0.3333, 0.5, 0.3525], ["H", 0.5, 0.8333, 0.3525], ["H", 0.6667, 0.6667, 0.3525], ["H", 0.6667, 0.1667, 0.3525], ["H", 0.8333, 0.5, 0.3525], ["H", 0.0, 0.8333, 0.3525], ["H", 1.0, 0.3333, 0.3525], ["Ga", 0.996, 0.4959, 0.001], ["Ga", 0.167, 0.8276, 0.9995], ["Ga", 0.9992, 0.9998, 0.9999], ["Ga", 0.1734, 0.3352, 0.999], ["Ga", 0.3298, 0.6654, 0.0012], ["Ga", 0.3311, 0.1627, 0.0097], ["Ga", 0.5028, 0.5038, 0.9989], ["Ga", 0.6643, 0.8292, 0.9999], ["Ga", 0.5065, 0.003, 0.9999], ["Ga", 0.6681, 0.3365, 0.9966], ["Ga", 0.8358, 0.6682, 0.9988], ["Ga", 0.8384, 0.1694, 0.9988], ["N", 0.1631, 0.6632, 0.0152], ["N", 0.3346, 0.9965, 0.0143], ["N", 0.1654, 0.1655, 0.0155], ["N", 0.3367, 0.5009, 0.0143], ["N", 0.4984, 0.8331, 0.0144], ["N", 0.4995, 0.333, 0.0132], ["N", 0.6683, 0.6654, 0.0142], ["N", 0.8315, 0.9989, 0.0136], ["N", 0.672, 0.1728, 0.0133], ["N", 0.8298, 0.4998, 0.0141], ["N", 0.0034, 0.8346, 0.0138], ["N", 0.0052, 0.3317, 0.014], ["Ga", 0.166, 0.6658, 0.0575], ["Ga", 0.3334, 0.9966, 0.0581], ["Ga", 0.164, 0.1667, 0.0584], ["Ga", 0.3339, 0.5, 0.057], ["Ga", 0.5001, 0.8331, 0.0571], ["Ga", 0.5032, 0.3363, 0.0575], ["Ga", 0.6675, 0.6669, 0.0569], ["Ga", 0.8326, 1.0, 0.0567], ["Ga", 0.6683, 0.1685, 0.0563], ["Ga", 0.8327, 0.5003, 0.0567], ["Ga", 0.0001, 0.8331, 0.0566], ["Ga", 0.0006, 0.3329, 0.0568], ["N", 0.0, 0.5, 0.0713], ["N", 0.1667, 0.8333, 0.0713], ["N", 0.0, 0.0, 0.0713], ["N", 0.1667, 0.3333, 0.0713], ["N", 0.3333, 0.6667, 0.0713], ["N", 0.3333, 0.1667, 0.0713], ["N", 0.5, 0.5, 0.0713], ["N", 0.6667, 0.8333, 0.0713], ["N", 0.5, 0.0, 0.0713], ["N", 0.6667, 0.3333, 0.0713], ["N", 0.8333, 0.6667, 0.0713], ["N", 0.8333, 0.1667, 0.0713], ["Ga", 0.0, 0.5, 0.1144], ["Ga", 0.1667, 0.8333, 0.1144], ["Ga", 0.0, 0.0, 0.1144], ["Ga", 0.1667, 0.3333, 0.1144], ["Ga", 0.3333, 0.6667, 0.1144], ["Ga", 0.3333, 0.1667, 0.1144], ["Ga", 0.5, 0.5, 0.1144], ["Ga", 0.6667, 0.8333, 0.1144], ["Ga", 0.5, 0.0, 0.1144], ["Ga", 0.6667, 0.3333, 0.1144], ["Ga", 0.8333, 0.6667, 0.1144], ["Ga", 0.8333, 0.1667, 0.1144], ["N", 0.1667, 0.6667, 0.1285], ["N", 0.3333, 1.0, 0.1285], ["N", 0.1667, 0.1667, 0.1285], ["N", 0.3333, 0.5, 0.1285], ["N", 0.5, 0.8333, 0.1285], ["N", 0.5, 0.3333, 0.1285], ["N", 0.6667, 0.6667, 0.1285], ["N", 0.8333, 1.0, 0.1285], ["N", 0.6667, 0.1667, 0.1285], ["N", 0.8333, 0.5, 0.1285], ["N", 0.0, 0.8333, 0.1285], ["N", 1.0, 0.3333, 0.1285], ["Ga", 0.1667, 0.6667, 0.1716], ["Ga", 0.3333, 1.0, 0.1716], ["Ga", 0.1667, 0.1667, 0.1716], ["Ga", 0.3333, 0.5, 0.1716], ["Ga", 0.5, 0.8333, 0.1716], ["Ga", 0.5, 0.3333, 0.1716], ["Ga", 0.6667, 0.6667, 0.1716], ["Ga", 0.8333, 1.0, 0.1716], ["Ga", 0.6667, 0.1667, 0.1716], ["Ga", 0.8333, 0.5, 0.1716], ["Ga", 0.0, 0.8333, 0.1716], ["Ga", 1.0, 0.3333, 0.1716], ["N", 0.0, 0.5, 0.1857], ["N", 0.1667, 0.8333, 0.1857], ["N", 0.0, 0.0, 0.1857], ["N", 0.1667, 0.3333, 0.1857], ["N", 0.3333, 0.6667, 0.1857], ["N", 0.3333, 0.1667, 0.1857], ["N", 0.5, 0.5, 0.1857], ["N", 0.6667, 0.8333, 0.1857], ["N", 0.5, 0.0, 0.1857], ["N", 0.6667, 0.3333, 0.1857], ["N", 0.8333, 0.6667, 0.1857], ["N", 0.8333, 0.1667, 0.1857], ["Ga", 0.0, 0.5, 0.2288], ["Ga", 0.1667, 0.8333, 0.2288], ["Ga", 0.0, 0.0, 0.2288], ["Ga", 0.1667, 0.3333, 0.2288], ["Ga", 0.3333, 0.6667, 0.2288], ["Ga", 0.3333, 0.1667, 0.2288], ["Ga", 0.5, 0.5, 0.2288], ["Ga", 0.6667, 0.8333, 0.2288], ["Ga", 0.5, 0.0, 0.2288], ["Ga", 0.6667, 0.3333, 0.2288], ["Ga", 0.8333, 0.6667, 0.2288], ["Ga", 0.8333, 0.1667, 0.2288], ["N", 0.1667, 0.6667, 0.2429], ["N", 0.3333, 1.0, 0.2429], ["N", 0.1667, 0.1667, 0.2429], ["N", 0.3333, 0.5, 0.2429], ["N", 0.5, 0.8333, 0.2429], ["N", 0.5, 0.3333, 0.2429], ["N", 0.6667, 0.6667, 0.2429], ["N", 0.8333, 1.0, 0.2429], ["N", 0.6667, 0.1667, 0.2429], ["N", 0.8333, 0.5, 0.2429], ["N", 0.0, 0.8333, 0.2429], ["N", 1.0, 0.3333, 0.2429], ["H", 0.3333, 1.0, 0.2653], ["H", 0.1667, 0.1667, 0.2653], ["H", 0.3333, 0.5, 0.2653], ["H", 0.5, 0.8333, 0.2653], ["H", 0.6667, 0.6667, 0.2653], ["H", 0.6667, 0.1667, 0.2653], ["H", 0.8333, 0.5, 0.2653], ["H", 0.0, 0.8333, 0.2653], ["H", 1.0, 0.3333, 0.2653], ["O", 0.6029, 0.6472, 0.8954], ["O", 0.3984, 0.6196, 0.8385], ["Sm", 0.7683, 0.8397, 0.8752], ["Al", 0.8481, 0.5656, 0.7994], ["Sm", 0.7365, 0.5488, 0.6828], ["Sm", 0.1516, 0.4767, 0.6835], ["O", 0.2373, 0.7854, 0.8289], ["O", 0.1602, 0.8783, 0.7751], ["Sm", 0.3629, 0.9434, 0.9265], ["Sm", 0.1654, 0.5457, 0.8139], ["Sm", 0.3165, 0.2968, 0.6868], ["O", 0.6051, 0.9202, 0.8517], ["O", 0.178, 0.8168, 0.9591], ["O", 0.4209, 0.0223, 0.8713], ["O", 0.5162, 0.4857, 0.6598], ["O", 0.4045, 0.2941, 0.8414], ["O", 0.1854, 0.7675, 0.9006], ["O", 0.175, 0.8414, 0.6597], ["O", 0.52, 0.0201, 0.9602], ["Sm", 0.7672, 0.7902, 0.7434], ["Sm", 0.8013, 0.0708, 0.8162], ["O", 0.0066, 0.3281, 0.7162], ["O", 0.6742, 0.3403, 0.6613], ["Al", 0.2957, 0.865, 0.7944], ["Sm", 0.0065, 0.6552, 0.7432], ["Sm", 0.0447, 0.9113, 0.6815], ["O", 0.8458, 0.9958, 0.7244], ["O", 0.6381, 0.8102, 0.96], ["O", 0.4401, 0.0349, 0.784], ["O", 0.2041, 0.3183, 0.9599], ["O", 0.8675, 0.5185, 0.9058], ["O", 0.0019, 0.0957, 0.7889], ["Sm", 0.3527, 0.7633, 0.8678], ["Sm", 0.0331, 0.1849, 0.9286], ["Sm", 0.6996, 0.5462, 0.9256], ["O", 0.8326, 0.194, 0.6571], ["O", 0.3893, 0.2665, 0.779], ["O", 0.7947, 0.872, 0.8264], ["Sm", 0.7679, 0.0096, 0.6805], ["Al", 0.1339, 0.4192, 0.878], ["O", 0.0151, 0.0179, 0.9601], ["O", 0.9234, 0.7942, 0.8929], ["O", 0.5416, 0.6224, 0.7705], ["O", 0.1973, 0.4132, 0.7791], ["O", 0.8101, 0.4815, 0.7219], ["Sm", 0.5784, 0.4468, 0.753], ["Sm", 0.8086, 0.3238, 0.9286], ["O", 0.8932, 0.6693, 0.8311], ["O", 0.4719, 0.2818, 0.7188], ["Sm", 0.3665, 0.2852, 0.9375], ["O", 0.5081, 0.5012, 0.9579], ["O", 0.3599, 0.7511, 0.7823], ["O", 0.6395, 0.6153, 0.7157], ["Sm", 0.3039, 0.0873, 0.7486], ["Sm", 0.9921, 0.8825, 0.8077], ["O", 0.3789, 0.9859, 0.7191], ["Sm", 0.5075, 0.6546, 0.6838], ["O", 0.657, 0.819, 0.6567], ["O", 0.9711, 0.4732, 0.9617], ["O", 0.329, 0.4788, 0.7099], ["Sm", 0.3319, 0.5917, 0.7487], ["Sm", 0.4651, 0.6541, 0.9332], ["Sm", 0.3201, 0.8166, 0.6869], ["O", 0.848, 0.1721, 0.9577], ["Sm", 0.0278, 0.8602, 0.9352], ["O", 0.6848, 0.4171, 0.7927], ["O", 0.9938, 0.5514, 0.788], ["O", 0.6733, 0.1276, 0.7114], ["Sm", 0.5529, 0.9773, 0.7457], ["Sm", 0.5555, 0.7546, 0.8074], ["O", 0.3309, 0.6567, 0.6591], ["O", 0.2933, 0.5522, 0.8971], ["O", 0.165, 0.124, 0.719], ["O", 0.4801, 0.8399, 0.9101], ["Sm", 0.4179, 0.4616, 0.8714], ["O", 0.185, 0.647, 0.7203], ["O", 0.3041, 0.6444, 0.9612], ["O", 0.6751, 0.1421, 0.9008], ["O", 0.8725, 0.7182, 0.6571], ["O", 0.1513, 0.35, 0.8438], ["O", 0.3332, 0.1476, 0.6588], ["O", 0.2266, 0.275, 0.8969], ["Sm", 0.2167, 0.2556, 0.8098], ["O", 0.4972, 0.9791, 0.659], ["O", 0.507, 0.3693, 0.9022], ["O", 0.1861, 0.3356, 0.6573], ["O", 0.145, 0.0438, 0.8354], ["Sm", 0.2818, 0.1165, 0.8727], ["O", 0.1031, 0.5453, 0.8601], ["Sm", 0.0269, 0.1803, 0.742], ["Sm", 0.1325, 0.5875, 0.9315], ["Sm", 0.509, 0.152, 0.6842], ["O", 0.8478, 0.6923, 0.7743], ["O", 0.6824, 0.1789, 0.8345], ["Sm", 0.8361, 0.3294, 0.6939], ["O", 0.9639, 0.0195, 0.6582], ["O", 0.8481, 0.6906, 0.9587], ["O", 0.4988, 0.7957, 0.7184], ["O", 0.8541, 0.0107, 0.9048], ["O", 0.9874, 0.4949, 0.6613], ["O", 0.2536, 0.0615, 0.9218], ["O", 0.6546, 0.3515, 0.9562], ["Al", 0.6011, 0.0725, 0.8663], ["Sm", 0.9946, 0.661, 0.871], ["O", 0.6767, 0.9535, 0.781], ["Sm", 0.6812, 0.9901, 0.9332], ["Sm", 0.5293, 0.2289, 0.8131], ["O", 0.946, 0.7884, 0.7193], ["O", 0.0194, 0.3623, 0.9085]]}, "structure_after_r2scan": {"lattice_angstrom": [[9.567, 5.524, 0.0], [-9.567, 5.524, 0.0], [0.0, 0.0, 45.413]], "sites_fractional": [["Ga", 0.9939, 0.5054, 0.6208], ["Ga", 0.1646, 0.8368, 0.6169], ["Ga", 0.9937, 0.0056, 0.6165], ["Ga", 0.1707, 0.3304, 0.6153], ["Ga", 0.3293, 0.6621, 0.6158], ["Ga", 0.3297, 0.16, 0.6162], ["Ga", 0.5041, 0.4978, 0.6168], ["Ga", 0.6648, 0.8314, 0.6145], ["Ga", 0.4969, 0.9902, 0.617], ["Ga", 0.6647, 0.3332, 0.6193], ["Ga", 0.8385, 0.6801, 0.6164], ["Ga", 0.8376, 0.1774, 0.6173], ["N", 0.1622, 0.6666, 0.6043], ["N", 0.3346, 0.9966, 0.6026], ["N", 0.1658, 0.1633, 0.602], ["N", 0.3377, 0.4999, 0.6028], ["N", 0.4955, 0.827, 0.602], ["N", 0.4985, 0.3292, 0.6035], ["N", 0.6668, 0.6658, 0.6021], ["N", 0.8277, 0.0052, 0.6024], ["N", 0.6635, 0.1661, 0.6046], ["N", 0.8297, 0.5032, 0.6049], ["N", 0.0034, 0.8431, 0.6021], ["N", 0.0057, 0.3431, 0.6041], ["Ga", 0.1652, 0.6662, 0.5611], ["Ga", 0.3335, 0.9994, 0.5603], ["Ga", 0.1666, 0.1657, 0.5599], ["Ga", 0.3346, 0.5003, 0.5602], ["Ga", 0.4992, 0.8328, 0.5598], ["Ga", 0.5002, 0.3327, 0.5608], ["Ga", 0.6666, 0.6661, 0.56], ["Ga", 0.8329, 0.0012, 0.5601], ["Ga", 0.6659, 0.1666, 0.5613], ["Ga", 0.833, 0.5001, 0.5615], ["Ga", 0.0008, 0.8349, 0.5601], ["Ga", 0.0009, 0.3354, 0.561], ["N", 0.0, 0.5, 0.5465], ["N", 0.1667, 0.8333, 0.5465], ["N", 0.0, 0.0, 0.5465], ["N", 0.1667, 0.3333, 0.5465], ["N", 0.3333, 0.6667, 0.5465], ["N", 0.3333, 0.1667, 0.5465], ["N", 0.5, 0.5, 0.5465], ["N", 0.6667, 0.8333, 0.5465], ["N", 0.5, 0.0, 0.5465], ["N", 0.6667, 0.3333, 0.5465], ["N", 0.8333, 0.6667, 0.5465], ["N", 0.8333, 0.1667, 0.5465], ["Ga", 0.0, 0.5, 0.5035], ["Ga", 0.1667, 0.8333, 0.5035], ["Ga", 0.0, 0.0, 0.5035], ["Ga", 0.1667, 0.3333, 0.5035], ["Ga", 0.3333, 0.6667, 0.5035], ["Ga", 0.3333, 0.1667, 0.5035], ["Ga", 0.5, 0.5, 0.5035], ["Ga", 0.6667, 0.8333, 0.5035], ["Ga", 0.5, 0.0, 0.5035], ["Ga", 0.6667, 0.3333, 0.5035], ["Ga", 0.8333, 0.6667, 0.5035], ["Ga", 0.8333, 0.1667, 0.5035], ["N", 0.1667, 0.6667, 0.4894], ["N", 0.3333, 1.0, 0.4894], ["N", 0.1667, 0.1667, 0.4894], ["N", 0.3333, 0.5, 0.4894], ["N", 0.5, 0.8333, 0.4894], ["N", 0.5, 0.3333, 0.4894], ["N", 0.6667, 0.6667, 0.4894], ["N", 0.8333, 1.0, 0.4894], ["N", 0.6667, 0.1667, 0.4894], ["N", 0.8333, 0.5, 0.4894], ["N", 0.0, 0.8333, 0.4894], ["N", 1.0, 0.3333, 0.4894], ["Ga", 0.1667, 0.6667, 0.4463], ["Ga", 0.3333, 1.0, 0.4463], ["Ga", 0.1667, 0.1667, 0.4463], ["Ga", 0.3333, 0.5, 0.4463], ["Ga", 0.5, 0.8333, 0.4463], ["Ga", 0.5, 0.3333, 0.4463], ["Ga", 0.6667, 0.6667, 0.4463], ["Ga", 0.8333, 1.0, 0.4463], ["Ga", 0.6667, 0.1667, 0.4463], ["Ga", 0.8333, 0.5, 0.4463], ["Ga", 0.0, 0.8333, 0.4463], ["Ga", 1.0, 0.3333, 0.4463], ["N", 0.0, 0.5, 0.4322], ["N", 0.1667, 0.8333, 0.4322], ["N", 0.0, 0.0, 0.4322], ["N", 0.1667, 0.3333, 0.4322], ["N", 0.3333, 0.6667, 0.4322], ["N", 0.3333, 0.1667, 0.4322], ["N", 0.5, 0.5, 0.4322], ["N", 0.6667, 0.8333, 0.4322], ["N", 0.5, 0.0, 0.4322], ["N", 0.6667, 0.3333, 0.4322], ["N", 0.8333, 0.6667, 0.4322], ["N", 0.8333, 0.1667, 0.4322], ["Ga", 0.0, 0.5, 0.3891], ["Ga", 0.1667, 0.8333, 0.3891], ["Ga", 0.0, 0.0, 0.3891], ["Ga", 0.1667, 0.3333, 0.3891], ["Ga", 0.3333, 0.6667, 0.3891], ["Ga", 0.3333, 0.1667, 0.3891], ["Ga", 0.5, 0.5, 0.3891], ["Ga", 0.6667, 0.8333, 0.3891], ["Ga", 0.5, 0.0, 0.3891], ["Ga", 0.6667, 0.3333, 0.3891], ["Ga", 0.8333, 0.6667, 0.3891], ["Ga", 0.8333, 0.1667, 0.3891], ["N", 0.1667, 0.6667, 0.375], ["N", 0.3333, 1.0, 0.375], ["N", 0.1667, 0.1667, 0.375], ["N", 0.3333, 0.5, 0.375], ["N", 0.5, 0.8333, 0.375], ["N", 0.5, 0.3333, 0.375], ["N", 0.6667, 0.6667, 0.375], ["N", 0.8333, 1.0, 0.375], ["N", 0.6667, 0.1667, 0.375], ["N", 0.8333, 0.5, 0.375], ["N", 0.0, 0.8333, 0.375], ["N", 1.0, 0.3333, 0.375], ["H", 0.3333, 1.0, 0.3525], ["H", 0.1667, 0.1667, 0.3525], ["H", 0.3333, 0.5, 0.3525], ["H", 0.5, 0.8333, 0.3525], ["H", 0.6667, 0.6667, 0.3525], ["H", 0.6667, 0.1667, 0.3525], ["H", 0.8333, 0.5, 0.3525], ["H", 0.0, 0.8333, 0.3525], ["H", 1.0, 0.3333, 0.3525], ["Ga", 0.9972, 0.4938, 0.0004], ["Ga", 0.1603, 0.8249, 0.0016], ["Ga", 0.9989, 0.9992, 0.0022], ["Ga", 0.1799, 0.337, 0.9987], ["Ga", 0.328, 0.6704, 0.0008], ["Ga", 0.3293, 0.1603, 0.0123], ["Ga", 0.5079, 0.506, 0.0007], ["Ga", 0.6628, 0.8268, 0.0015], ["Ga", 0.5142, 0.0072, 0.0001], ["Ga", 0.6723, 0.3368, 0.9987], ["Ga", 0.8364, 0.6693, 1.0], ["Ga", 0.8423, 0.1675, 0.9985], ["N", 0.1606, 0.6609, 0.0158], ["N", 0.3364, 0.9953, 0.0139], ["N", 0.1665, 0.1679, 0.0165], ["N", 0.3402, 0.5069, 0.0138], ["N", 0.4979, 0.8348, 0.0149], ["N", 0.4998, 0.331, 0.0141], ["N", 0.671, 0.6661, 0.0158], ["N", 0.8299, 0.9971, 0.0144], ["N", 0.6779, 0.1745, 0.014], ["N", 0.8331, 0.5009, 0.0144], ["N", 0.0013, 0.8345, 0.0157], ["N", 0.0094, 0.3306, 0.0137], ["Ga", 0.1655, 0.6648, 0.0577], ["Ga", 0.3338, 0.9954, 0.0582], ["Ga", 0.1632, 0.1674, 0.059], ["Ga", 0.3339, 0.5011, 0.0567], ["Ga", 0.4996, 0.833, 0.0572], ["Ga", 0.5038, 0.3367, 0.058], ["Ga", 0.6681, 0.6673, 0.0577], ["Ga", 0.8319, 0.9999, 0.057], ["Ga", 0.6693, 0.1685, 0.0567], ["Ga", 0.8338, 0.5008, 0.0568], ["Ga", 0.9993, 0.8327, 0.0577], ["Ga", 0.001, 0.3327, 0.0564], ["N", 0.0, 0.5, 0.0713], ["N", 0.1667, 0.8333, 0.0713], ["N", 0.0, 0.0, 0.0713], ["N", 0.1667, 0.3333, 0.0713], ["N", 0.3333, 0.6667, 0.0713], ["N", 0.3333, 0.1667, 0.0713], ["N", 0.5, 0.5, 0.0713], ["N", 0.6667, 0.8333, 0.0713], ["N", 0.5, 0.0, 0.0713], ["N", 0.6667, 0.3333, 0.0713], ["N", 0.8333, 0.6667, 0.0713], ["N", 0.8333, 0.1667, 0.0713], ["Ga", 0.0, 0.5, 0.1144], ["Ga", 0.1667, 0.8333, 0.1144], ["Ga", 0.0, 0.0, 0.1144], ["Ga", 0.1667, 0.3333, 0.1144], ["Ga", 0.3333, 0.6667, 0.1144], ["Ga", 0.3333, 0.1667, 0.1144], ["Ga", 0.5, 0.5, 0.1144], ["Ga", 0.6667, 0.8333, 0.1144], ["Ga", 0.5, 0.0, 0.1144], ["Ga", 0.6667, 0.3333, 0.1144], ["Ga", 0.8333, 0.6667, 0.1144], ["Ga", 0.8333, 0.1667, 0.1144], ["N", 0.1667, 0.6667, 0.1285], ["N", 0.3333, 1.0, 0.1285], ["N", 0.1667, 0.1667, 0.1285], ["N", 0.3333, 0.5, 0.1285], ["N", 0.5, 0.8333, 0.1285], ["N", 0.5, 0.3333, 0.1285], ["N", 0.6667, 0.6667, 0.1285], ["N", 0.8333, 1.0, 0.1285], ["N", 0.6667, 0.1667, 0.1285], ["N", 0.8333, 0.5, 0.1285], ["N", 0.0, 0.8333, 0.1285], ["N", 1.0, 0.3333, 0.1285], ["Ga", 0.1667, 0.6667, 0.1716], ["Ga", 0.3333, 1.0, 0.1716], ["Ga", 0.1667, 0.1667, 0.1716], ["Ga", 0.3333, 0.5, 0.1716], ["Ga", 0.5, 0.8333, 0.1716], ["Ga", 0.5, 0.3333, 0.1716], ["Ga", 0.6667, 0.6667, 0.1716], ["Ga", 0.8333, 1.0, 0.1716], ["Ga", 0.6667, 0.1667, 0.1716], ["Ga", 0.8333, 0.5, 0.1716], ["Ga", 0.0, 0.8333, 0.1716], ["Ga", 1.0, 0.3333, 0.1716], ["N", 0.0, 0.5, 0.1857], ["N", 0.1667, 0.8333, 0.1857], ["N", 0.0, 0.0, 0.1857], ["N", 0.1667, 0.3333, 0.1857], ["N", 0.3333, 0.6667, 0.1857], ["N", 0.3333, 0.1667, 0.1857], ["N", 0.5, 0.5, 0.1857], ["N", 0.6667, 0.8333, 0.1857], ["N", 0.5, 0.0, 0.1857], ["N", 0.6667, 0.3333, 0.1857], ["N", 0.8333, 0.6667, 0.1857], ["N", 0.8333, 0.1667, 0.1857], ["Ga", 0.0, 0.5, 0.2288], ["Ga", 0.1667, 0.8333, 0.2288], ["Ga", 0.0, 0.0, 0.2288], ["Ga", 0.1667, 0.3333, 0.2288], ["Ga", 0.3333, 0.6667, 0.2288], ["Ga", 0.3333, 0.1667, 0.2288], ["Ga", 0.5, 0.5, 0.2288], ["Ga", 0.6667, 0.8333, 0.2288], ["Ga", 0.5, 0.0, 0.2288], ["Ga", 0.6667, 0.3333, 0.2288], ["Ga", 0.8333, 0.6667, 0.2288], ["Ga", 0.8333, 0.1667, 0.2288], ["N", 0.1667, 0.6667, 0.2429], ["N", 0.3333, 1.0, 0.2429], ["N", 0.1667, 0.1667, 0.2429], ["N", 0.3333, 0.5, 0.2429], ["N", 0.5, 0.8333, 0.2429], ["N", 0.5, 0.3333, 0.2429], ["N", 0.6667, 0.6667, 0.2429], ["N", 0.8333, 1.0, 0.2429], ["N", 0.6667, 0.1667, 0.2429], ["N", 0.8333, 0.5, 0.2429], ["N", 0.0, 0.8333, 0.2429], ["N", 1.0, 0.3333, 0.2429], ["H", 0.3333, 1.0, 0.2653], ["H", 0.1667, 0.1667, 0.2653], ["H", 0.3333, 0.5, 0.2653], ["H", 0.5, 0.8333, 0.2653], ["H", 0.6667, 0.6667, 0.2653], ["H", 0.6667, 0.1667, 0.2653], ["H", 0.8333, 0.5, 0.2653], ["H", 0.0, 0.8333, 0.2653], ["H", 1.0, 0.3333, 0.2653], ["O", 0.5969, 0.6419, 0.8977], ["O", 0.3771, 0.5837, 0.8366], ["Sm", 0.7731, 0.8215, 0.8729], ["Al", 0.8246, 0.5601, 0.8026], ["Sm", 0.7536, 0.5596, 0.6832], ["Sm", 0.1266, 0.4408, 0.6797], ["O", 0.2077, 0.7656, 0.8301], ["O", 0.1535, 0.8544, 0.7743], ["Sm", 0.3446, 0.9023, 0.9352], ["Sm", 0.1454, 0.5205, 0.8136], ["Sm", 0.3452, 0.305, 0.6857], ["O", 0.5809, 0.8795, 0.8538], ["O", 0.1501, 0.8062, 0.9619], ["O", 0.4428, 0.0399, 0.8606], ["O", 0.5272, 0.4919, 0.6576], ["O", 0.4101, 0.2922, 0.8429], ["O", 0.1773, 0.7682, 0.8994], ["O", 0.1591, 0.8441, 0.6574], ["O", 0.5396, 0.0325, 0.9602], ["Sm", 0.7488, 0.7836, 0.7434], ["Sm", 0.8508, 0.1003, 0.8128], ["O", 0.9925, 0.3188, 0.718], ["O", 0.6659, 0.3332, 0.661], ["Al", 0.2842, 0.8469, 0.7963], ["Sm", 0.9991, 0.6418, 0.7461], ["Sm", 0.0401, 0.9239, 0.6837], ["O", 0.8765, 0.9858, 0.719], ["O", 0.6217, 0.7893, 0.9629], ["O", 0.4282, 0.0133, 0.786], ["O", 0.236, 0.3338, 0.9601], ["O", 0.8753, 0.4945, 0.9055], ["O", 0.0328, 0.078, 0.7852], ["Sm", 0.3442, 0.7401, 0.8689], ["Sm", 0.0574, 0.1852, 0.9291], ["Sm", 0.7137, 0.5495, 0.9247], ["O", 0.8519, 0.213, 0.6573], ["O", 0.3878, 0.2526, 0.7807], ["O", 0.8114, 0.8941, 0.826], ["Sm", 0.7733, 0.012, 0.6794], ["Al", 0.1066, 0.3677, 0.8748], ["O", 0.0206, 0.0212, 0.9634], ["O", 0.8876, 0.7352, 0.8958], ["O", 0.535, 0.6102, 0.7721], ["O", 0.1791, 0.3878, 0.7775], ["O", 0.7895, 0.465, 0.7285], ["Sm", 0.5837, 0.4348, 0.7544], ["Sm", 0.7868, 0.289, 0.9288], ["O", 0.85, 0.6618, 0.8344], ["O", 0.4745, 0.2586, 0.7205], ["Sm", 0.4137, 0.267, 0.9479], ["O", 0.5281, 0.4997, 0.9607], ["O", 0.3542, 0.7398, 0.7847], ["O", 0.6224, 0.5955, 0.7151], ["Sm", 0.2973, 0.0739, 0.7494], ["Sm", 0.9992, 0.8755, 0.8074], ["O", 0.3658, 0.9619, 0.7183], ["Sm", 0.5011, 0.6552, 0.6819], ["O", 0.6549, 0.8202, 0.6545], ["O", 0.9618, 0.4503, 0.962], ["O", 0.3104, 0.4636, 0.7082], ["Sm", 0.3283, 0.5771, 0.749], ["Sm", 0.4385, 0.6177, 0.9369], ["Sm", 0.2803, 0.7882, 0.6849], ["O", 0.8517, 0.1549, 0.9578], ["Sm", 0.0188, 0.863, 0.9336], ["O", 0.6759, 0.4029, 0.7968], ["O", 0.972, 0.5443, 0.7942], ["O", 0.669, 0.1093, 0.7111], ["Sm", 0.5457, 0.9652, 0.7473], ["Sm", 0.5589, 0.7556, 0.8084], ["O", 0.3125, 0.6374, 0.6568], ["O", 0.2813, 0.5319, 0.8984], ["O", 0.1767, 0.1217, 0.7156], ["O", 0.4678, 0.8193, 0.9124], ["Sm", 0.421, 0.4594, 0.8729], ["O", 0.1742, 0.6282, 0.7212], ["O", 0.294, 0.6687, 0.9607], ["O", 0.6795, 0.1105, 0.8973], ["O", 0.8636, 0.7333, 0.655], ["O", 0.0589, 0.2932, 0.8369], ["O", 0.33, 0.1377, 0.6563], ["O", 0.1984, 0.2704, 0.8852], ["Sm", 0.2231, 0.2494, 0.812], ["O", 0.4841, 0.9512, 0.6573], ["O", 0.4928, 0.3441, 0.9055], ["O", 0.1977, 0.3227, 0.6545], ["O", 0.1501, 0.0346, 0.8376], ["Sm", 0.2947, 0.112, 0.8754], ["O", 0.1028, 0.5219, 0.8626], ["Sm", 0.0451, 0.1817, 0.741], ["Sm", 0.1046, 0.5577, 0.9261], ["Sm", 0.4988, 0.1273, 0.6824], ["O", 0.8328, 0.6812, 0.7754], ["O", 0.7004, 0.157, 0.8325], ["Sm", 0.819, 0.325, 0.6979], ["O", 0.9669, 0.0293, 0.6554], ["O", 0.8469, 0.6895, 0.9603], ["O", 0.5167, 0.7831, 0.7223], ["O", 0.8834, 0.9793, 0.9076], ["O", 0.9798, 0.5126, 0.6622], ["O", 0.2571, 0.059, 0.9249], ["O", 0.6473, 0.338, 0.9584], ["Al", 0.6069, 0.0494, 0.8628], ["Sm", 0.9915, 0.6451, 0.8674], ["O", 0.7002, 0.9474, 0.7771], ["Sm", 0.6893, 0.9618, 0.9316], ["Sm", 0.524, 0.2024, 0.8169], ["O", 0.926, 0.7536, 0.7165], ["O", 0.0, 0.3299, 0.9068]]}, "definitions": "The barrier for holes is the channel's valence edge less the insulator's, and that for electrons is the insulator's conduction edge less the channel's. By our own rule, the glass's valence edge passes over one filled level for every 20 anions, which in oxides usually puts it 0.2 to 0.7 eV under the highest, and with nitrogen can put it further. Its conduction edge passes over up to as many empty levels that are spread over fewer than ten atoms.", "run_times": ["r²SCAN and HSE06 on the channel's crystal in our DFT code (4 atoms): 11 s on 16 vCPUs (Intel Xeon).", "melt, quench and vibrations of the glass with PET-MAD, 6 runs (100 atoms): 1,375 to 1,920 s each on 4 vCPUs (AMD EPYC).", "r²SCAN relaxation of the glass in our DFT code, 6 runs (100 atoms): 152 to 867 s each on 16 vCPUs (AMD EPYC).", "levels of the glass in our DFT code, once with HSE06 and twice with dielectric-dependent PBE0, 6 runs (100 atoms): 236 to 836 s each on 16 vCPUs (AMD EPYC, Intel Xeon).", "melt and quench of the insulator on the channel with PET-MAD, 10 runs (277 atoms): 708 to 2,020 s each on 16 vCPUs (AMD EPYC, Intel Xeon).", "r²SCAN relaxation of the stack in our DFT code, 10 runs (367 atoms): 465 to 1,003 s each on 16 vCPUs (AMD EPYC, Intel Xeon)."]}